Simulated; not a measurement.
{"material": "amorphous Si₅₇B₂₅P₁₈ oxide", "nominal_atomic_percent": {"B": 8.43, "O": 66.27, "P": 6.07, "Si": 19.22}, "how_its_cells_were_made": "The learned potential PET-MAD-S 1.6 cooled 6 melts of about 99 atoms (starting temperature 4400 to 4500 K) at 120 K/ps, with its pressure corrected to DFT's, to 45% of their starting temperature, and then to 300 K in a few ps. VASP, in r²SCAN+rVV10 without spin, then relaxed each glass's atoms and volume at 0 K. Springs kept the hot anions from pairing. So fast a quench leaves more disorder than a real glass has, and the composition may really crystallise or unmix.", "cell": "Number 3 of 6. One cell's values scatter about the glass's.", "atoms_in_the_cell": {"B": 8, "O": 65, "P": 6, "Si": 19}, "structure": {"method": "A learned potential's quench, last relaxed in r²SCAN+rVV10 by our DFT code.", "cubic_cell_side_angstrom": 11.089, "positions_angstrom": {"B": [[9.49, 5.26, 1.09], [8.81, 5.03, 5.16], [6.92, 1.62, 5.53], [4.39, 5.05, 3.3], [5.07, 7.74, 0.62], [2.39, 2.03, 6.68], [2.66, 1.73, 9.16], [2.47, 0.22, 0.11]], "O": [[3.3, 0.84, 0.97], [5.67, 4.28, 6.81], [8.79, 8.68, 10.21], [8.31, 3.97, 4.44], [10.51, 11.04, 6.33], [1.91, 10.1, 0.5], [10.63, 1.18, 4.07], [3.78, 6.7, 5.9], [10.01, 6.52, 1.04], [1.31, 7.65, 1.17], [3.36, 9.76, 5.75], [7.02, 9.58, 3.12], [2.32, 8.18, 9.9], [10.4, 1.85, 10.76], [11.03, 8.69, 8.97], [4.3, 2.27, 2.79], [3.86, 8.3, 0.87], [6.33, 2.13, 9.05], [4.61, 4.39, 4.47], [1.0, 10.21, 4.41], [1.9, 7.86, 4.39], [4.96, 4.64, 2.12], [0.43, 3.49, 4.02], [4.73, 8.66, 3.59], [2.16, 0.73, 9.98], [2.06, 9.86, 7.83], [0.6, 3.02, 1.41], [9.04, 9.43, 7.79], [8.38, 9.61, 5.35], [10.05, 10.85, 9.61], [10.74, 8.26, 3.1], [6.07, 7.92, 1.56], [0.98, 3.63, 10.07], [9.57, 2.55, 2.47], [10.07, 5.51, 5.0], [8.11, 0.7, 11.07], [8.03, 5.58, 6.16], [7.59, 0.87, 4.61], [10.69, 8.49, 5.77], [4.27, 0.04, 7.73], [3.52, 6.1, 3.32], [6.92, 2.89, 2.56], [5.47, 4.48, 9.9], [1.85, 7.31, 7.57], [5.39, 7.04, 10.59], [4.18, 8.56, 7.73], [2.02, 1.88, 7.98], [6.73, 7.12, 3.86], [0.54, 5.81, 2.87], [5.75, 2.19, 5.29], [7.51, 1.68, 6.83], [7.88, 3.85, 8.07], [3.43, 2.86, 6.31], [3.78, 2.46, 9.47], [9.9, 4.29, 0.14], [3.68, 11.01, 3.48], [1.64, 1.5, 2.9], [8.83, 1.75, 8.85], [8.57, 4.92, 2.01], [4.02, 6.09, 8.51], [1.65, 5.41, 5.19], [6.63, 6.19, 8.34], [1.7, 1.33, 5.73], [5.49, 2.55, 0.46], [5.76, 10.34, 5.22]], "P": [[6.17, 8.22, 3.09], [0.02, 3.29, 0.03], [9.25, 0.98, 10.23], [9.63, 9.33, 9.23], [7.57, 2.36, 8.2], [3.55, 9.94, 7.29]], "Si": [[5.18, 2.91, 10.03], [2.34, 8.56, 0.38], [5.44, 3.08, 1.98], [8.37, 3.52, 2.85], [9.68, 9.65, 6.29], [4.8, 3.43, 5.72], [0.46, 0.46, 5.15], [0.11, 2.29, 2.96], [7.24, 10.38, 4.54], [0.07, 7.1, 2.03], [3.45, 7.09, 7.41], [1.48, 8.52, 8.58], [7.01, 5.06, 7.26], [0.36, 5.04, 4.28], [3.15, 1.15, 2.56], [4.36, 9.99, 4.48], [5.38, 5.99, 9.38], [2.72, 6.51, 4.68], [0.52, 8.69, 4.42]]}}, "density": {"method": "The volume that VASP's r²SCAN+rVV10 gave after the learned potential's quench.", "known_error": "It was 4% from the measured density (root mean square) in 45 oxide glasses and dense films.", "g_per_cm3": 2.25}, "thermal_conductivity": {"method": "Calculated by the harmonic theory of Allen and Feldman, in r²SCAN+rVV10 without spin, by our plane-wave PAW DFT code. That relaxed the cell's atoms again at its volume, to 0.003 eV/Å, and found its force constants by perturbation theory, at 500 eV and Γ. They were interpolated to 4×4×4 wavevectors, with the long-ranged forces of the Born charges. A mode's diffusivity sums its couplings to the others by the heat flux, and we gave that sum's delta function a Gaussian's standard deviation of 1.7 meV, which is four spacings of the lower half of the modes. The modes have Bose–Einstein statistics, and the structure is frozen at every temperature. Anharmonicity, the long free paths of sound waves, any electrons' heat and a film's interfaces are left out.", "known_error": "It usually reads low, and it failed its check on films. For about 55 bulk oxide glasses at room temperature, it gave a median 0.8 of the measured value, and 0.65 to 1.1 for eight in ten. About a quarter of those were measured as diffusivities, which we multiplied by our own heat capacities. For 19 oxide and nitride films the median was 0.8 too, but that range was 0.5 to 1.6, and it predicted the changes between one laboratory's films no better than assuming none. In–Zn and In–Ga–Zn oxides read 0.45 to 0.75, and no oxide of Hf or Zr could be checked. Other temperatures are nearly unchecked, and the cold values can be much lower still, as Si₃N₄'s was at 100 K.", "at_300_k_w_per_m_k": 0.804, "along_x_y_and_z_at_300_k_w_per_m_k": [0.775, 0.744, 0.893], "by_temperature_w_per_m_k": {"100 K": 0.4, "150 K": 0.552, "200 K": 0.662, "250 K": 0.742, "300 K": 0.804, "400 K": 0.891, "500 K": 0.948, "600 K": 0.986}}, "dielectric_response": {"method": "Perturbation theory in r²SCAN+rVV10 by our DFT code, on a shifted 2×2×2 mesh, with the ions' part from the harmonic modes at Γ. One soft mode can dominate that part in a cell.", "known_error": "These weren't themselves checked against measurements. In 356 oxide cells both constants were a median 2% above those of a method in VASP, whose static constant erred by about 25% against measured oxides. That one was 1.6 to 1.8 times too high for five of nine films with much La or Zr, and only 0.4 to 0.6 of the four highest measured constants, those of Nb₂O₅, SrTa₂O₆, LaLuO₃ and a bismuth borate.", "electronic_dielectric_constant": 2.21, "static_dielectric_constant": 4.09, "mean_born_charges_e": {"B": 2.38, "O": -1.57, "P": 3.44, "Si": 3.28}}, "run_times": ["r²SCAN+rVV10 relaxation, perturbation theory with a field and Allen–Feldman sums in our DFT code (98 atoms): 392 s on 16 vCPUs (AMD EPYC)."]}